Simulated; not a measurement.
{"formula": "KCdNiCl6", "space_group": "C2", "property": "magnetic ground state among collinear orders", "method": {"name": "r²SCAN+U+rVV10 (U = 2.4 eV on Ni)", "program": "dft", "known_error": "On oxides and halides with a U in our tests, it told rightly whether a magnet has a net moment or is an antiferromagnet in 158 of 184, missed measured ordered moments by 0.3 μB on average, and gave an order to 10 of 11 that really have none. Its competing phases and elements may have used any of our builds. Put on one zero, their energies agreed within 0.13 meV per atom in nine of ten, but about one magnetic run in fifty ended in another state."}, "notes": ["The moments are spins alone, and a site's is that within a sphere whose radius is about 0.4 of its atom's shortest bond.", "A label such as Cl1 counts that element's sites, in the structure's order.", "In our tests on five chlorides and bromides, the gap in r²SCAN with a U was up to 1.5 eV too narrow."], "caution": "Some of these results are doubtful; see the notes after them.", "values": {"magnetic_order": "antiferromagnetic", "kind_of_order_is_decided_in_this_method": false, "net_moment_μB_per_formula_unit": 0.0, "site_moments_μB": {"Ni": [1.2, -1.2], "Cl1": [0.06, -0.06], "Cl2": [0.06, -0.06], "Cl3": [0.09, -0.09]}, "list_of_orders": [{"order": "the ground state's order (spins opposed in all of the Ni–Ni pairs at 6.28 Å, none at 6.70 Å and all at 6.72 Å)", "energy_meV_per_magnetic_atom": -0.6}, {"order": "spins opposed in all of the Ni–Ni pairs at 6.28 Å, none at 6.70 Å and none at 6.72 Å", "energy_meV_per_magnetic_atom": -0.5}, {"order": "spins opposed in half of the Ni–Ni pairs at 6.28 Å, all at 6.70 Å and none at 6.72 Å", "energy_meV_per_magnetic_atom": -0.4}, {"order": "spins opposed in half of the Ni–Ni pairs at 6.28 Å, all at 6.70 Å and all at 6.72 Å", "energy_meV_per_magnetic_atom": -0.4}, {"order": "parallel spins", "energy_meV_per_magnetic_atom": 0}]}, "structure": {"cell": {"a": 6.699, "b": 10.636, "c": 6.723, "beta": 93.22}, "sites": [["K", "2a", 0, 0, 0], ["Cd", "2b", 0, 0.6811, 0.5], ["Ni", "2b", 0, 0.3298, 0.5], ["Cl", "4c", 0.1381, 0.481, 0.6978], ["Cl", "4c", 0.1636, 0.1855, 0.6945], ["Cl", "4c", 0.2169, 0.8204, 0.7268]], "relaxed_in": "r²SCAN+U+rVV10 (U = 2.4 eV on Ni)", "starting_structure": "a calculated one from the Alexandria database"}, "ground_state": {"method": "r²SCAN+U+rVV10", "program": "dft", "energy_above_hull_meV_per_atom": 117}, "notes_on_the_results": {"notes": ["By their coarse meshes of k-points, the list's energies can be several meV off.", "The lowest orders that were compared lie within 1 meV per magnetic atom of each other, so in this method the crystal would order only below about 10 K, if at all, unless other pairs of spins couple more strongly.", "The magnetic order is undecided, since the lowest states are too close to rank with confidence. One of them has a net moment of 1.0 μB per formula unit, and the values are for another. Spins are opposed in all of the Ni–Ni pairs at 6.28 Å and in none at 6.70 Å. With its spins parallel, the net moment is 1.00 μB per formula unit, which counts the spin outside the spheres too.", "This is the lowest state found from seven collinear starts. The list's distances and energies, per Ni, are from rougher runs with fewer k-points, on the structure relaxed from parallel spins. With the full k-points, and relaxed only where that promised a gain, this state lies 0.6 meV per Ni below parallel spins. Relaxing this order promised next to no gain, so its structure is the one to which the parallel start relaxed. In the rougher runs, an opposed order at −0.4 meV per Ni has a gap in r²SCAN+U+rVV10 that is 0.09 eV wider than parallel spins'. The list leaves out further states, from +0.2 up.", "The electrons with a U may settle in several states, and this is the lowest that a search found in this cell."]}}